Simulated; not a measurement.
{"formula": "Rb2KAg3As2", "space_group": "R-3m", "property": "Bader charges", "method": {"name": "r²SCAN+rVV10, with Bader's analysis of the density", "program": "our DFT code", "known_error": "In our tests on over 100 crystals, our DFT code's and VASP's mean charges of an element differed by 0.01 e in the median, and by about 0.3 e at most, in perchlorates, where our DFT code's match a calculation with all the electrons."}, "notes": ["A Bader charge is not an oxidation state: in a salt it's usually smaller, and in an alloy it also counts how the atoms share the space.", "Our own script averages the atoms' charges, and gives any maximum of the density on a bond between two like atoms of a non-metal or metalloid to those atoms.", "The remaining notes are on the crystal's structure and ground state.", "The gap in r²SCAN+rVV10 is typically 20 to 30% too narrow, by our tests."], "values": {"mean_charges_e": {"Rb": 0.73, "K": 0.81, "Ag": -0.13, "As": -0.93}, "mean_basin_volumes_Å3": {"Rb": 27.3, "K": 25.0, "Ag": 25.8, "As": 36.5}}, "structure": {"cell": {"a": 6.077, "c": 21.547}, "sites": [["Rb", "6c", 0, 0, 0.4093], ["K", "3a", 0, 0, 0], ["Ag", "9d", 0.5, 0, 0.5], ["As", "6c", 0, 0, 0.2525]], "relaxed_in": "r²SCAN+rVV10", "starting_structure": "a calculated one from the Open Quantum Materials Database"}, "ground_state": {"method": "r²SCAN+rVV10", "program": "our DFT code", "energy_above_hull_meV_per_atom": 28, "magnetic_order": "none"}, "run_times": {"this_property": ["Our DFT code, r²SCAN+rVV10 single point with Bader charges (8 atoms, 196 k-points): 30 s on 4 vCPUs (Intel Xeon)."]}}